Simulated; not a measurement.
{"formula": "CdIn4As4Se", "space_group": "R3m", "property": "point defect", "of": {"defect": "O on As's site", "site": ["As", "3a", 0, 0, 0.049]}, "method": {"name": "HSE06 supercell at one k-point, with the atoms held where r²SCAN+rVV10 left them after a search in PBEsol, and corrected for its size", "program": "VASP 6.6.1, with our DFT code for the band gap and the permittivities, and pydefect 0.10.1 for the correction"}, "notes": ["A shallow level's depth isn't the hybrid's own, since the model takes its mass and permittivity from the study in r²SCAN."], "caution": "Some of these results are doubtful; see the notes after them.", "values": {"host_band_gap_eV": 0.43, "stable_charges": [1, 0], "transition_levels": [{"charges": "+1/0", "above_valence_band_eV": 0.43, "below_conduction_band_eV": 0.0, "kind": "shallow donor"}]}, "structure": {"cell": {"a": 4.299, "c": 52.852}, "sites": [["Cd", "3a", 0, 0, 0], ["In", "3a", 0, 0, 0.1983], ["In", "3a", 0, 0, 0.3986], ["In", "3a", 0, 0, 0.5978], ["In", "3a", 0, 0, 0.7984], ["As", "3a", 0, 0, 0.049], ["As", "3a", 0, 0, 0.2484], ["As", "3a", 0, 0, 0.4488], ["As", "3a", 0, 0, 0.8486], ["Se", "3a", 0, 0, 0.6474]], "relaxed_in": "r²SCAN+rVV10", "starting_structure": "a calculated one, made by putting other elements into a structure from the Materials Project or the Crystallography Open Database and relaxing it with the learned potential PET-OMat"}, "ground_state": {"method": "r²SCAN+rVV10", "program": "our DFT code", "energy_above_hull_meV_per_atom": 8, "magnetic_order": "none"}, "notes_on_the_results": {"notes": ["Charges from +1 to −1 were calculated, in a supercell of 70 atoms whose images lie 11.4 Å apart. There, at one mean-value k-point, away from Γ, VASP relaxed 13 defect structures with PBEsol, and then, with r²SCAN+rVV10, the best at each charge that the defect held. A relaxation stops, often at its first step in the second functional, once it is predicted to gain under 4 meV more in the first or 8 meV in the second, and that gain is counted. One that runs out of steps may have up to 50 meV left. The size correction (after Kumagai and Oba) uses a static permittivity of 12.9 to 13.0 by axis, from our DFT code's perturbation theory with r²SCAN. That functional gives this crystal a direct gap of only 0.16 eV, so the permittivity is a rough one, from a coarse k-mesh that avoids the points of high symmetry. Of three sites it is on the one that is lowest at a charge of +1, by 0.05 and 0.25 eV in PBEsol. Its other charges were started only there, and on another site its levels may differ. Of the four sites that As has, only three were calculated.", "VASP then ran HSE06 on two of the defect's structures and on the perfect cell, with the atoms held. Those are the states that were stable in r²SCAN or might become so, and the hybrid hasn't tested any other charge. The valence-band top is the perfect cell's highest level, moved by r²SCAN's step from its k-point to the true top, and the gap of 0.4 eV is HSE06's by our DFT code.", "As the Fermi level rises through the gap, the defect's charge goes from +1 to 0. (+1/0) is shallow: no deeper state of its electron was found, and a hydrogen-like model with a calculated band mass of 0.054 free-electron masses binds it by under 0.01 eV. No negative state was found to be stable in the gap.", "Counting from the valence-band top, the study from r²SCAN+rVV10's energies, in the same gap, has (+1/0) shallow, under 0.01 eV from the conduction-band bottom by a hydrogen-like model.", "At a charge of +1, it has 3 In at 2.33 Å and 1 Cd at 2.35 Å, where As had 1 Cd at 2.59 Å and 3 In at 2.63 Å.", "At a charge of −1 the extra electrons spread widely from each of the search's usual starting structures that settled in PBEsol, whose conduction band lies too low. So four distorted starting structures were relaxed again at a k-point where that band lies 0.36 eV higher. The lowest structure that kept those electrons localised was relaxed in r²SCAN+rVV10 at the usual k-point, and kept them there too.", "With so narrow a gap in r²SCAN the bands are far from parabolic, so the band mass is rough, and so is a shallow level's depth. Only the nearest neighbours are listed, so longer bonds may be left out.", "The remaining notes are on the crystal's structure and ground state.", "In r²SCAN+rVV10, a gap as narrow as this crystal's is often half the real one, or less."], "on_the_method": {"known_error": "Twenty donors' levels were 0.13 eV from measured ones on average, but the eight deeper than 0.1 eV were 0.3 off and the worst 1.2."}}, "run_times": {"this_property": ["Our DFT code, r²SCAN single point, 2 runs (10 atoms): 9 s (49 k-points) and 22 s (169 k-points) on 4 vCPUs (AMD EPYC).", "Our DFT code, r²SCAN single point with band energies, 3 runs (10 atoms, 100 k-points): from 14 s (bands at 8 k-points) to 24 s (bands at 55 k-points) on 4 vCPUs (AMD EPYC), summing to 55 s.", "Our DFT code, HSE06 single point (10 atoms, 64 k-points): 96 s on 16 vCPUs (Intel Xeon).", "Our DFT code, HSE06 single point with band energies (10 atoms, 64 k-points, bands at 3 k-points): 1.9 min on 16 vCPUs (Intel Xeon 6975P-C).", "Our DFT code, r²SCAN single point with band energies (10 atoms, 100 k-points, bands at 4 k-points): 31 s on 4 vCPUs (Intel Xeon Platinum 8124M).", "Our DFT code, r²SCAN DFPT permittivity and Born charges with their ground state (10 atoms, 25 k-points): 6.9 min on 4 vCPUs (AMD EPYC).", "Our DFT code, r²SCAN DFPT Γ-point phonons with their ground state (10 atoms, 25 k-points): 43 min on 4 vCPUs (Intel Xeon Platinum 8488C).", "pydefect, finite-size charge corrections, 17 runs: 2 to 3 s each on 4 vCPUs, summing to 36 s.", "Its runs, timed or not, include those on the perfect crystal, and the semilocal search for the defect's structures."]}}